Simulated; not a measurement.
{"formula": "RbTiBr3", "space_group": "P-1", "property": "infrared spectrum", "method": {"name": "r²SCAN+U+rVV10 (U = 1.4 eV on Ti), from the harmonic vibrations at Γ and the Born charges, with those charges from Berry phases, and with the electronic permittivity in HSE06", "program": "dft", "known_error": "In our tests of r²SCAN on 200 measured infrared and Raman lines of 41 crystals, half of the frequencies were within 1.6% and nine in ten within 7%, soft ones worst, but no intensity was compared with a measurement; none of those tests was on a magnet."}, "notes": ["In our tests HSE06's electronic permittivity was 5% below the measured one in MnO, and 7 to 25% below PBEsol+U's in four oxides.", "By symmetry, the optical modes are 12Ag, seen in Raman spectra alone; and 15Au, seen in infrared spectra alone.", "Only a few kinds of bond are examined in naming a mode's motion, so it may also stretch others.", "The lines are at their harmonic, transverse frequencies. Stability away from Γ wasn't calculated. Intensities are areas, averaged over directions and for a mole of the formula as it's written. A relative one has the largest as 100, and is null where symmetry forbids the line. Only the main shares of the kinetic energy are given.", "The remaining notes are on the crystal's structure and ground state.", "In our tests on five chlorides and bromides, the gap in r²SCAN with a U was up to 1.5 eV too narrow.", "r²SCAN+U+rVV10 can choose the wrong magnetic order, or give one to a crystal that really has none.", "With a U, an order of the d orbitals can distort a crystal far more than it really does."], "caution": "Some of these results are doubtful; see the notes after them.", "structure": {"cell": {"a": 6.451, "b": 7.447, "c": 7.452, "alpha": 60.03, "beta": 84.05, "gamma": 85.25}, "sites": [["Rb", "2i", 0.2453, 0.3397, 0.3326], ["Ti", "1a", 0, 0, 0], ["Ti", "1d", 0.5, 0, 0], ["Br", "2i", 0.222, 0.8349, 0.3359], ["Br", "2i", 0.237, 0.3357, 0.8322], ["Br", "2i", 0.2905, 0.8312, 0.8318]], "relaxed_in": "r²SCAN+U+rVV10 (U = 1.4 eV on Ti)", "starting_structure": "a calculated one from the Materials Project"}, "values": {"infrared_active_lines": 15, "strongest_line_cm-1": 211, "its_intensity_km_per_mol": 131, "total_intensity_km_per_mol": 373, "highest_polar_longitudinal_frequency_cm-1": 257, "lines": [{"frequency_cm-1": 13, "symmetry": "Ag", "relative_intensity": null, "raman_active": true, "kinetic_energy": "Br 100%"}, {"frequency_cm-1": 36, "symmetry": "Ag", "relative_intensity": null, "raman_active": true, "kinetic_energy": "Rb 97%"}, {"frequency_cm-1": 38, "symmetry": "Au", "relative_intensity": 18, "raman_active": false, "kinetic_energy": "Rb 76%, Br 20%"}, {"frequency_cm-1": 48, "symmetry": "Ag", "relative_intensity": null, "raman_active": true, "kinetic_energy": "Rb 90%"}, {"frequency_cm-1": 53, "symmetry": "Au", "relative_intensity": 23, "raman_active": false, "kinetic_energy": "Rb 75%, Br 22%"}, {"frequency_cm-1": 57, "symmetry": "Au", "relative_intensity": 0, "raman_active": false, "kinetic_energy": "Br 99%"}, {"frequency_cm-1": 62, "symmetry": "Ag", "relative_intensity": null, "raman_active": true, "kinetic_energy": "Rb 90%"}, {"frequency_cm-1": 66, "symmetry": "Au", "relative_intensity": 21, "raman_active": false, "kinetic_energy": "Rb 73%, Br 23%"}, {"frequency_cm-1": 75, "symmetry": "Ag", "relative_intensity": null, "raman_active": true, "kinetic_energy": "Br 90%"}, {"frequency_cm-1": 78, "symmetry": "Ag", "relative_intensity": null, "raman_active": true, "kinetic_energy": "Br 90%"}, {"frequency_cm-1": 89, "symmetry": "Au", "relative_intensity": 0, "raman_active": false, "kinetic_energy": "Br 83%, Ti 15%"}, {"frequency_cm-1": 91, "symmetry": "Ag", "relative_intensity": null, "raman_active": true, "kinetic_energy": "Br 99%"}, {"frequency_cm-1": 92, "symmetry": "Au", "relative_intensity": 0, "raman_active": false, "kinetic_energy": "Br 82%, Ti 16%"}, {"frequency_cm-1": 94, "symmetry": "Au", "relative_intensity": 1, "raman_active": false, "kinetic_energy": "Br 92%"}, {"frequency_cm-1": 97, "symmetry": "Au", "relative_intensity": 1, "raman_active": false, "kinetic_energy": "Br 90%"}, {"frequency_cm-1": 99, "symmetry": "Ag", "relative_intensity": null, "raman_active": true, "kinetic_energy": "Br 99%"}, {"frequency_cm-1": 121, "symmetry": "Au", "relative_intensity": 0, "raman_active": false, "kinetic_energy": "Br 80%, Ti 20%"}, {"frequency_cm-1": 132, "symmetry": "Ag", "relative_intensity": null, "raman_active": true, "kinetic_energy": "Br 100%"}, {"frequency_cm-1": 133, "symmetry": "Ag", "relative_intensity": null, "raman_active": true, "kinetic_energy": "Br 100%"}, {"frequency_cm-1": 136, "symmetry": "Ag", "relative_intensity": null, "raman_active": true, "kinetic_energy": "Br 100%"}, {"frequency_cm-1": 167, "symmetry": "Ag", "relative_intensity": null, "raman_active": true, "kinetic_energy": "Br 100%"}, {"frequency_cm-1": 198, "symmetry": "Au", "relative_intensity": 2, "raman_active": false, "kinetic_energy": "Ti 83%, Br 17%", "motion": "stretches Ti–Br"}, {"frequency_cm-1": 199, "symmetry": "Au", "relative_intensity": 8, "raman_active": false, "kinetic_energy": "Ti 84%, Br 16%", "motion": "stretches Ti–Br"}, {"frequency_cm-1": 211, "symmetry": "Au", "relative_intensity": 100, "raman_active": false, "kinetic_energy": "Ti 83%, Br 17%", "motion": "stretches Ti–Br"}, {"frequency_cm-1": 239, "symmetry": "Au", "relative_intensity": 54, "raman_active": false, "kinetic_energy": "Ti 76%, Br 24%", "motion": "stretches Ti–Br"}, {"frequency_cm-1": 240, "symmetry": "Au", "relative_intensity": 55, "raman_active": false, "kinetic_energy": "Ti 76%, Br 24%", "motion": "stretches Ti–Br"}, {"frequency_cm-1": 253, "symmetry": "Au", "relative_intensity": 0, "raman_active": false, "kinetic_energy": "Ti 80%, Br 20%", "motion": "stretches Ti–Br"}]}, "ground_state": {"method": "r²SCAN+U+rVV10", "program": "dft", "energy_above_hull_meV_per_atom": 0, "magnetic_order": "antiferromagnetic"}, "notes_on_the_results": {"notes": ["The Born charges, as means over directions and each element's atoms, are 1.33 for Rb, 1.73 for Ti and −1.02 for Br. A line's dipole needn't follow from the mean Born charges, since their principal values run from 1.46 to 2.21 for Ti and from −1.26 to −0.66 for Br.", "The lowest vibration at Γ, at 13 cm⁻¹, is too near zero to tell whether the crystal would distort.", "The remaining notes are on the crystal's structure and ground state.", "The crystal's relaxation began in space group P6_3/mmc with 10 atoms in the primitive cell, and didn't keep that symmetry."]}, "run_times": {"this_property": ["r²SCAN+U+rVV10 finite-difference Γ-point phonons with their ground state (20 atoms, 30 k-points, spin-polarised): 3.9 h on 16 vCPUs (AMD EPYC).", "r²SCAN+U+rVV10 single point with Berry-phase polarisation, 61 runs (20 atoms, 60 k-points, spin-polarised): 49 s to 2.2 min each on 16 vCPUs (AMD EPYC), summing to 94 min.", "HSE06 single point (20 atoms, 8 k-points, spin-polarised): 21 min on 16 vCPUs (AMD EPYC).", "HSE06 DFPT permittivity and Born charges with their ground state (20 atoms, 8 k-points, further k-points of its own for the field's response, spin-polarised): 10 min on 32 vCPUs (AMD EPYC).", "Together these used 98 vCPU-hours."]}}